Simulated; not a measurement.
{"formula": "PdS2", "space_group": "Pbca", "property": "quasiparticle band gap", "method": {"name": "G₀W₀ from HSE06 with the DFT code's correction for the incomplete basis, without phonons or spin–orbit coupling", "program": "The DFT code, with the basis correction from", "known_error": "In our tests on 16 compounds of Ru, Pd, Os or Pt, G₀W₀ from HSE06 with the basis correction and the self-energy's diagonal alone missed 11 measured band gaps by 0.3 eV on average (by 53% in the median) and by 0.7 at worst, and was too wide in 10 and too narrow in 1. It lay from 0.14 eV above to 1.04 eV above the 5 measured optical gaps, which excitons can lower, and differed from them by 27% in the median. Spin–orbit coupling was included in 3 of those tests."}, "notes": ["Coordinates of k are in the reciprocal axes of the conventional cell."], "caution": "The crystal's structure or ground state is in some doubt; see the notes after the results.", "values": {"band_gap_eV": 1.02, "gap_type": "indirect", "valence_top_at": "Γ", "conduction_bottom_at": "near k = (0.4, 0.46, 0)", "least_direct_gap_eV": 1.88, "least_direct_gap_at": "near k = (0.25, 0, 0)", "numerical_error_eV": 0.25, "quasiparticle_weight_at_valence_top": 0.76, "quasiparticle_weight_at_conduction_bottom": 0.77, "gap_between_the_same_states_in_HSE06_eV": 0.85, "gap_between_the_same_states_with_bare_exchange_eV": 6.6}, "measured": ["Measured: band gap 0.7 eV."], "structure": {"cell": {"a": 5.479, "b": 5.562, "c": 7.512}, "sites": [["Pd", "4a", 0, 0, 0], ["S", "8c", 0.1049, 0.1104, 0.4175]], "relaxed_in": "r²SCAN+rVV10", "starting_structure": "a measured one from the Crystallography Open Database"}, "ground_state": {"method": "r²SCAN+rVV10", "program": "dft", "energy_above_hull_meV_per_atom": 0, "band_gap_eV": 0.07, "magnetic_order": "none"}, "notes_on_the_results": {"notes": ["On 64 k-points, with the screening and the empty bands cut off at 100 eV, G₀W₀'s gap is an unconverged 1.05 eV between the final edge states. Extrapolating the mesh, from 32 and 64 points, changes that by −0.01 eV. The DFT code's own correction for the incomplete basis, taken from two further runs on that finer mesh, one without it and one with it and with the program's own choice of bands and screening cutoff, changes it by −0.03 eV. An edge lies between the mesh's points, where the correction is interpolated. The numerical error is about ±0.25 eV, mostly from the basis. The basis's share of that error isn't measured for this crystal, but is taken as 40% of the correction, and at least 0.25 eV.", "The compact d levels of Pd converge very slowly with the basis in GW, so where they form a band edge, the gap rests on the DFT code's correction for that basis, and may be off by a few tenths of an eV. Its accuracy isn't established for Pd, where the error may be larger.", "Spin–orbit coupling changes r²SCAN's gap by under 0.02 eV.", "As is usual, this G₀W₀ takes only the self-energy's diagonal, and linearises the quasiparticle equation. The weights Z are from the runs without the basis correction.", "The DFT code gives the quasiparticle levels and their correction for the basis, and our own scripts extrapolate them in k-points and interpolate them onto a denser mesh of k-points.", "The remaining notes are on the crystal's structure and ground state.", "Learned potentials relaxed some other structures of this formula and put them higher, and DFT didn't calculate them, so one may still be lower."]}, "run_times": {"this_property": ["G₀W₀@HSE06 quasiparticle energies with their ground state (12 atoms, 32 k-points, 580 bands, 100 eV screening cutoff): 5.8 min on 16 vCPUs (AMD EPYC).", "G₀W₀@HSE06 quasiparticle energies with their ground state (12 atoms, 64 k-points, 580 bands, 100 eV screening cutoff): 26 min on 60 vCPUs (AMD EPYC).", "r²SCAN+rVV10 single point with band energies (12 atoms, 96 k-points, bands at 16 k-points): 12 s on 4 vCPUs (AMD EPYC).", "G₀W₀@HSE06 quasiparticle energies without the basis correction, with their ground state (12 atoms, 64 k-points, 580 bands, 100 eV screening cutoff): 6.2 min on 4 vCPUs (Intel Xeon).", "G₀W₀@HSE06 quasiparticle energies with the basis correction, with their ground state (12 atoms, 64 k-points, 361 bands, 100 eV screening cutoff): 4.9 min on 4 vCPUs (Intel Xeon).", "r²SCAN single point, 2 runs (12 atoms): 4 s (36 k-points) and 12 s (200 k-points) on 4 vCPUs (AMD EPYC).", "r²SCAN single point with band energies (12 atoms, 96 k-points, bands at 117 k-points): 8 s on 16 vCPUs (AMD EPYC).", "r²SCAN single point with band energies, 3 runs (12 atoms, 96 k-points): from 8 s to 14 s (both of those: bands at 16 k-points) on 4 vCPUs (AMD EPYC), summing to 30 s.", "r²SCAN+SOC single point with band energies (12 atoms, 72 k-points, with a search for the band edges): 2.0 min on 16 vCPUs (AMD EPYC).", "Together these used 29 vCPU-hours."]}}